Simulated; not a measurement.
{"material": "amorphous Ge₃₂As₁₃Te₅₅", "family": "selector and phase-change alloys", "design": {"base": "Te", "second": "Ge", "second_percent": 32, "third": "As", "third_percent": 13, "fourth": null, "fourth_percent": 0}, "nominal_atomic_percent": {"As": 13.0, "Ge": 32.0, "Te": 55.0}, "method": "One cell of this glass, which learned potentials quenched from the melt and DFT then relaxed. One cell's values scatter about the glass's. The melts were cooled under a load, which was chosen to bring six trial glasses near their measured densities. So fast a quench leaves more disorder than a real glass has, and the composition may really crystallise or unmix. The cells were relaxed in r²SCAN+rVV10 at one k-point, without spin, first by VASP and then more tightly by our DFT code, which moved this cell's atoms by up to 0.89 Å. The density, the neighbours, the spectrum and HSE06's levels are our DFT code's, of the cells as it left them. The moduli, the formation energy and any dielectric constant are VASP's, of the cells as VASP had left them. A cell counts as relaxed if no force is over 0.15 eV/Å. A learned potential proposes how the ions follow a strain or a field, and directions in which it slides are pinned. That can leave one cell's modulus a fifth too high. The moduli are Voigt's averages, an upper bound. Neighbours are counted within 0.4 Å of the sum of their covalent radii but not across four-membered rings, and their means are over the atoms. The mean bond length averages each kind of bond's median. The formation energy is from the elements' crystals and molecules, whose runs had their own cutoff and k-meshes, with no correction. The electrons' responses are plain r²SCAN's. The spectrum is our DFT code's, of independent electrons on a 2×2×2 mesh, with the empty bands raised by HSE06's shift. Tauc's line is fitted where α is 100,000 to 400,000 per cm. The index is at 1550 nm, from that spectrum alone. The index leaves out the defects' absorption, below the Tauc gap or under 0.25 eV in r²SCAN. A nearly gapless cell's index can be a fifth from the others'. In plain r²SCAN this cell's gap is 0.50 eV at Γ, but 0.34 eV on the spectrum's mesh, so a gap at Γ overstates its band gap.", "check_against_measurements": {"summary": "Against measurements on chalcogenide films and glasses, this method's mean error, and its root-mean-square error in a change, were: density 3% low and 4% (32 cases, and 1 with no value); Young's modulus 14% low and 20% (32 cases); index 7% high and 11% (18 cases); dielectric constant κ 4% high and 24% (8 cases, and 2 with no value); Tauc gap 22% low and 29% (27 cases). Over amorphous materials of all sorts, they were 1% high and 2% for 50 bond lengths, and 1% high and 13% for 53 coordination numbers. Between like materials the Tauc gap did no better than predicting no change. There were too few cases to judge dielectric constant κ. No formation energy or thermal conductivity was compared. The check didn't have our DFT code's relaxation, spectra and levels, so the errors with those are untested.", "properties": {"density": {"bar": "met", "least_change_taken_as_resolved": "10%"}, "Young's modulus": {"bar": "missed, with an error in a change of 20%, against a bar of 13% and 44% for predicting no change", "least_change_taken_as_resolved": "22%"}, "refractive index": {"bar": "missed, with an error in a change of 11%, against a bar of 3.5% and 22% for predicting no change", "least_change_taken_as_resolved": "13%"}, "mean bond length": {"bar": "missed, with an error in a change of 2.7% among films, against a bar of 2% and 22% for predicting no change", "least_change_taken_as_resolved": "4%"}, "mean coordination number": {"bar": "missed, with an error in a change of 13% (15% among films), against a bar of 10% and 69% for predicting no change", "least_change_taken_as_resolved": "17%"}}, "failed": {"Tauc gap, between like materials": "an error in a change of 29%, against a bar of 9% and 24% for predicting no change"}}, "atoms_in_the_cell": {"As": 12, "Ge": 31, "Te": 53}, "density_g_per_cm3": 5.451, "youngs_modulus_gpa": null, "mean_coordination": 2.708, "mean_bond_length_angstrom": 2.649, "formation_energy_ev_per_atom": 0.064, "static_dielectric_constant": null, "refractive_index": 4.638, "tauc_gap_ev": 0.485, "bulk_modulus_gpa": null, "shear_modulus_gpa": null, "electronic_dielectric_constant": null, "hse06_gap_between_levels_at_gamma_ev": 0.762, "failures": [], "structure_from_the_learned_potential": {"cubic_cell_side_angstrom": 14.447, "positions_angstrom": {"As": [[13.884, 1.931, 0.7], [8.539, 9.531, 12.808], [0.618, 6.314, 2.625], [6.876, 13.946, 0.835], [0.045, 2.065, 10.704], [10.408, 10.955, 13.486], [1.905, 12.027, 3.968], [9.36, 0.728, 7.321], [6.465, 10.005, 14.095], [5.726, 2.231, 6.544], [13.836, 0.9, 2.97], [7.862, 13.322, 11.178]], "Ge": [[1.185, 14.355, 10.924], [13.566, 9.035, 12.778], [7.345, 11.574, 1.333], [3.168, 9.241, 12.509], [5.449, 8.759, 9.229], [10.875, 14.294, 5.549], [3.873, 12.52, 12.878], [9.783, 13.257, 12.758], [9.463, 8.612, 4.479], [2.045, 4.313, 2.84], [7.481, 4.719, 11.712], [6.842, 9.675, 5.544], [10.625, 4.683, 9.55], [10.662, 3.179, 13.103], [3.263, 4.694, 7.91], [0.552, 8.254, 9.649], [13.015, 8.716, 6.071], [14.145, 5.756, 0.277], [4.446, 6.858, 1.381], [12.742, 11.146, 9.435], [4.088, 2.296, 10.812], [8.157, 2.443, 5.987], [11.902, 4.069, 5.392], [13.862, 12.114, 4.072], [7.585, 13.522, 4.451], [13.72, 12.679, 11.159], [9.051, 11.028, 7.241], [6.105, 13.762, 12.918], [2.846, 0.959, 4.627], [3.077, 9.05, 6.249], [10.575, 6.767, 12.78]], "Te": [[9.952, 11.93, 4.808], [13.126, 9.639, 3.661], [12.281, 7.843, 0.328], [2.178, 14.165, 2.406], [3.358, 10.702, 0.292], [8.727, 6.859, 10.34], [6.767, 8.08, 1.458], [10.595, 8.365, 7.009], [9.244, 0.447, 0.284], [3.146, 7.455, 8.493], [11.91, 0.052, 11.811], [2.368, 13.333, 6.207], [11.222, 1.798, 3.733], [4.658, 4.576, 2.628], [13.969, 5.969, 8.651], [9.1, 2.756, 10.716], [12.404, 4.968, 11.807], [3.223, 11.144, 10.725], [0.018, 6.536, 5.985], [10.678, 12.518, 8.815], [4.253, 5.565, 13.594], [12.03, 2.658, 7.805], [1.233, 7.455, 12.546], [8.158, 6.258, 4.134], [7.109, 7.035, 7.979], [1.926, 2.829, 0.747], [10.763, 6.479, 3.256], [3.427, 0.126, 9.488], [5.042, 7.816, 4.896], [13.347, 13.682, 6.143], [7.302, 13.458, 7.188], [5.971, 11.488, 3.614], [1.944, 3.708, 11.316], [0.056, 10.32, 7.597], [9.859, 10.905, 1.586], [5.211, 7.638, 11.975], [5.024, 10.76, 7.31], [5.455, 3.956, 9.372], [5.563, 1.878, 12.925], [8.95, 5.062, 14.131], [2.022, 14.304, 13.365], [5.24, 4.806, 6.013], [8.163, 2.52, 3.385], [2.341, 8.203, 2.23], [5.392, 1.334, 4.048], [12.388, 3.982, 1.367], [12.779, 13.188, 1.998], [12.109, 8.874, 10.586], [0.208, 1.675, 8.139], [7.634, 10.76, 10.688], [14.363, 11.428, 13.338], [9.503, 4.583, 6.703], [1.347, 3.122, 5.045]]}}, "structure_relaxed_by_dft": {"cubic_cell_side_angstrom": 14.455, "positions_angstrom": {"As": [[14.078, 1.811, 0.662], [8.544, 9.472, 12.68], [0.684, 6.278, 2.393], [6.966, 13.848, 0.888], [14.385, 1.971, 10.607], [10.392, 10.895, 13.409], [1.967, 11.922, 4.158], [9.429, 1.001, 7.257], [6.538, 9.845, 14.084], [5.647, 2.406, 6.893], [13.829, 0.922, 2.976], [7.857, 13.435, 11.19]], "Ge": [[1.175, 14.305, 10.853], [13.588, 8.944, 12.674], [7.408, 11.453, 1.307], [3.19, 9.269, 12.463], [5.459, 8.893, 9.166], [10.976, 0.109, 5.484], [3.911, 12.557, 12.858], [9.819, 13.24, 12.757], [9.634, 8.731, 4.385], [2.144, 4.325, 2.771], [7.296, 4.267, 12.023], [6.997, 9.658, 5.533], [10.119, 4.342, 9.661], [10.685, 2.99, 13.21], [2.77, 4.758, 8.674], [0.634, 8.567, 9.6], [13.102, 8.739, 5.946], [14.33, 5.7, 0.001], [4.547, 6.668, 1.292], [12.62, 11.073, 9.393], [3.998, 2.327, 11.092], [8.106, 2.753, 6.07], [12.038, 4.207, 5.368], [13.948, 12.192, 4.162], [7.601, 13.647, 4.246], [13.734, 12.563, 11.081], [9.072, 11.337, 7.085], [6.155, 13.788, 12.972], [2.761, 0.923, 4.689], [3.232, 9.151, 6.154], [10.316, 6.669, 12.623]], "Te": [[10.036, 12.228, 4.685], [13.181, 9.748, 3.572], [12.424, 7.655, 0.186], [2.44, 13.986, 2.495], [3.389, 10.703, 0.228], [8.477, 6.366, 10.395], [6.857, 7.904, 1.383], [10.69, 8.636, 6.913], [9.348, 0.321, 0.368], [3.043, 7.731, 8.497], [12.019, 0.005, 11.877], [2.417, 13.338, 6.318], [11.348, 1.903, 3.545], [4.79, 4.514, 2.728], [13.87, 6.303, 8.687], [8.851, 2.323, 10.875], [12.057, 4.785, 11.53], [3.228, 11.19, 10.698], [0.052, 6.484, 6.017], [10.7, 12.648, 8.797], [4.169, 5.546, 13.431], [12.256, 2.904, 7.785], [1.299, 7.444, 12.397], [8.523, 6.199, 4.252], [6.784, 7.074, 7.625], [2.17, 2.579, 0.891], [10.995, 6.659, 3.174], [3.488, 0.25, 9.559], [5.27, 7.535, 5.224], [13.433, 13.93, 6.164], [7.406, 13.713, 7.035], [6.048, 11.42, 3.587], [1.702, 3.521, 11.7], [14.448, 10.42, 7.53], [9.928, 10.84, 1.504], [5.214, 7.644, 11.882], [5.151, 10.851, 7.237], [5.241, 4.128, 9.702], [5.506, 1.871, 13.213], [8.997, 4.852, 14.258], [1.983, 14.261, 13.328], [4.03, 4.354, 6.327], [8.12, 2.729, 3.519], [2.551, 8.078, 2.276], [5.284, 1.472, 4.409], [12.53, 3.923, 1.007], [12.963, 13.093, 1.967], [11.892, 8.88, 10.66], [0.523, 2.111, 8.07], [7.517, 10.885, 10.726], [14.262, 11.347, 13.292], [9.649, 4.893, 6.738], [1.044, 3.026, 4.768]]}}, "structure_as_vasp_had_left_it": {"cubic_cell_side_angstrom": 14.48, "positions_angstrom": {"As": [[14.067, 1.873, 0.743], [8.519, 9.543, 12.639], [0.708, 6.339, 2.535], [6.981, 13.913, 0.875], [14.406, 2.035, 10.691], [10.379, 10.961, 13.358], [1.965, 11.972, 4.108], [9.513, 0.89, 7.29], [6.546, 9.907, 14.091], [5.775, 2.153, 6.727], [13.913, 0.962, 3.064], [7.825, 13.525, 11.186]], "Ge": [[1.151, 14.382, 10.932], [13.618, 8.986, 12.78], [7.434, 11.517, 1.281], [3.177, 9.311, 12.484], [5.38, 8.984, 9.188], [11.005, 0.008, 5.483], [3.891, 12.618, 12.879], [9.801, 13.316, 12.739], [9.63, 8.693, 4.41], [2.18, 4.366, 2.882], [7.248, 4.342, 12.03], [7.006, 9.784, 5.655], [10.119, 4.385, 9.702], [10.627, 3.002, 13.257], [3.13, 4.643, 8.226], [0.628, 8.403, 9.638], [13.14, 8.724, 5.978], [14.338, 5.741, 0.149], [4.547, 6.752, 1.249], [12.701, 11.069, 9.46], [4.018, 2.333, 11.058], [8.184, 2.536, 5.985], [11.956, 4.207, 5.475], [13.962, 12.17, 4.127], [7.595, 13.623, 4.274], [13.755, 12.624, 11.148], [9.084, 11.291, 7.091], [6.138, 13.873, 12.988], [2.858, 0.914, 4.705], [3.179, 9.131, 6.177], [10.281, 6.714, 12.694]], "Te": [[10.058, 12.146, 4.687], [13.218, 9.71, 3.58], [12.407, 7.693, 0.251], [2.394, 14.062, 2.481], [3.389, 10.749, 0.22], [8.495, 6.448, 10.407], [6.882, 7.952, 1.345], [10.718, 8.55, 6.933], [9.363, 0.372, 0.338], [3.078, 7.595, 8.478], [12.009, 0.047, 11.868], [2.399, 13.359, 6.311], [11.413, 1.927, 3.645], [4.81, 4.597, 2.646], [13.896, 6.168, 8.67], [8.854, 2.378, 10.959], [12.038, 4.841, 11.598], [3.143, 11.247, 10.73], [0.076, 6.469, 6.006], [10.73, 12.569, 8.839], [4.16, 5.617, 13.421], [12.056, 2.848, 7.898], [1.296, 7.471, 12.576], [8.405, 6.18, 4.272], [6.889, 7.352, 7.633], [2.097, 2.734, 0.883], [10.899, 6.576, 3.199], [3.451, 0.217, 9.592], [5.277, 7.668, 5.192], [13.426, 13.768, 6.207], [7.423, 13.633, 7.071], [6.046, 11.454, 3.537], [1.781, 3.673, 11.489], [0.044, 10.353, 7.61], [9.969, 10.9, 1.444], [5.222, 7.71, 11.865], [5.031, 10.931, 7.266], [5.379, 3.967, 9.562], [5.476, 1.932, 13.241], [8.92, 4.869, 14.293], [1.99, 14.352, 13.392], [4.89, 4.538, 6.149], [8.184, 2.68, 3.436], [2.577, 8.133, 2.329], [5.372, 1.333, 4.236], [12.495, 3.969, 1.099], [12.918, 13.242, 2.031], [12.007, 8.852, 10.696], [0.179, 1.729, 8.1], [7.444, 10.979, 10.716], [14.22, 11.419, 13.389], [9.458, 4.805, 6.736], [1.378, 3.127, 5.061]]}}, "notes_on_the_results": {"why_null": "Values of youngs_modulus_gpa, bulk_modulus_gpa, shear_modulus_gpa, static_dielectric_constant and electronic_dielectric_constant that aren't known to be sound are left out."}, "run_times": ["melt and quench on a learned NEP in LAMMPS, and an anneal on PET-MAD-S 1.6, 6 runs (96 to 102 atoms): 930 to 1,210 s each on 4 vCPUs (AMD EPYC).", "r²SCAN+rVV10 relaxation in our DFT code, 6 runs (96 to 102 atoms): 306 to 565 s each on 8 vCPUs (AMD EPYC).", "r²SCAN optical spectrum and HSE06 levels in our DFT code, 6 runs (96 to 102 atoms): 113 to 289 s each on 16 vCPUs (AMD EPYC, Intel Xeon)."]}